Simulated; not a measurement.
{"formula": "In3AsSe3", "space_group": "Cm", "property": "effective masses", "method": {"name": "r²SCAN+rVV10 without spin–orbit coupling or phonons, as the bare bands' conductivity masses, averaged over each edge's carriers at 300 K", "program": "The DFT code and BoltzTraP2 26.3.1"}, "notes": ["A carrier's mass is the harmonic mean over directions.", "The distance to the next band is the least at one k-point, among the states within 0.1 eV of the edge.", "Coordinates of k are in the reciprocal axes of the conventional cell."], "caution": "Some of these results are doubtful; see the notes after them.", "values": {"electron_mass_mₑ": 0.11, "electron_masses_by_direction_mₑ": {"along b": 0.085, "normal to the ab plane": 0.11, "along a": 0.15}, "electron_density_of_states_mass_mₑ": 0.1, "effective_density_of_conduction_states_at_300_K_per_cm3": 8.5e+17, "conduction_bottom_at": "Γ", "distance_to_the_next_conduction_band_eV": 0.98, "hole_mass_mₑ": 0.85, "hole_masses_by_direction_mₑ": {"along b": 0.33, "at 33° from the normal to the ab plane": 4.1, "at 33° from a": 4.9}, "hole_density_of_states_mass_mₑ": 2.7, "effective_density_of_valence_states_at_300_K_per_cm3": 1.1e+20, "valence_top_at": "near k = (0.7, 0, −0.14)", "distance_to_the_next_valence_band_eV": 0.66}, "structure": {"cell": {"a": 13.843, "b": 4.15, "c": 7.223, "beta": 100.01}, "sites": [["In", "2a", 0, 0, 0], ["In", "2a", 0.2284, 0, 0.7636], ["In", "2a", 0.488, 0, 0.4963], ["As", "2a", 0.4214, 0, 0.8108], ["Se", "2a", 0.1847, 0, 0.0885], ["Se", "2a", 0.6791, 0, 0.5335], ["Se", "2a", 0.9122, 0, 0.299]], "relaxed_in": "r²SCAN+rVV10", "starting_structure": "a calculated one from the Materials Project"}, "ground_state": {"method": "r²SCAN+rVV10", "program": "dft", "energy_above_hull_meV_per_atom": 18, "magnetic_order": "none"}, "notes_on_the_results": {"notes": ["The gap of these bands, 0.44 eV, is well under HSE06's with spin–orbit coupling, 0.90, so a light band's mass is probably too light.", "The remaining notes are on the crystal's structure and ground state.", "In r²SCAN+rVV10, a gap as narrow as this crystal's is often half the real one, or less."], "on_the_method": {"known_error": "These bands' gap is far from HSE06's, which our tests don't cover, and a light band's mass can then be off by a factor of two or more."}}, "run_times": {"this_property": ["r²SCAN+rVV10 single point with band energies, 5 runs (7 atoms, 120 k-points): from 13 s (bands at 80 k-points) to 72 s (bands at 320 k-points) on 16 vCPUs, summing to 2.7 min.", "r²SCAN+rVV10 single point with band energies, 2 runs (7 atoms, 120 k-points): 30 s (bands at 1 k-point) and 43 s (bands at 41 k-points) on 4 vCPUs (Intel Xeon).", "BoltzTraP2, band interpolation and Boltzmann transport (7 atoms, 2 bands, 537 irreducible k-points): 32 s on 4 vCPUs (AMD EPYC).", "Together these used 50 vCPU-minutes."]}}